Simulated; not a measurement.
{"step": "cyclo[CCHCHCHCH]* → CHCHCHCCH*", "face": "Cu(111)", "about": "Part of a network of reactions for the thermal atomic layer deposition of Cu on itself. The slab was cut from the crystal at rev-vdW-DF2's lattice (a = 3.608 Å), and is 6.2 Å thick, with its lowest 50% of atoms held. In rev-vdW-DF2's tests of this slab with Cl, CO and an adatom, a finer k-mesh than the energies' moved an energy of adsorption by up to 0.02 eV (1.4%), a wider cell (where the site was the same) by 0.03 eV (2.2%), and more held layers by 0.04 eV (3.0%), where the percentages are of those energies' mean size.", "method": "Plane-wave PAW DFT in our DFT code. rev-vdW-DF2 made the structures and vibrations, from starts that learned potentials proposed, and r²SCAN+rVV10, optB88-vdW and RPBE are single points on those structures. optB88-vdW is close kin to rev-vdW-DF2, so their agreement shows little, and RPBE has no dispersion, so it binds large fragments too weakly. A star marks what is adsorbed. Each fragment is alone in its cell on a clean face, where a film that grows is crowded and rough. Energies are electronic, with no zero-point energy unless they say so. The slab is Cu64, with its lowest 32 atoms held, in a cell of 0.90 nm² by 22.5 Å, with a dipole correction. Its k-mesh is 2×2 shifted for structures and 4×4 shifted for energies, which are extrapolated from a Gaussian smearing of 0.2 eV. Each energy had a search for lower electronic states. rev-vdW-DF2's also tested for a magnet, and the other methods have spin only where it found one. Wavenumbers are with the slab held still, so by the reduced mass the stretch of a bond to one of its atoms is too low, by up to about half where that atom is much the lighter. Reactants and products are each at their lowest found, and apart, from runs that aren't among those timed here. Atoms count as bonded within 1.22 times the sum of their covalent radii plus 0.1 Å, and hollows of different stacking aren't told apart.", "search": "The learned potential PET-MAD began 18 scans and 40 guesses with the bonds half made, and refined the lowest, which it also tried at 24 other places. Another learned potential climbed from 32 copies of the lowest tops. DFT tried 1 of the lowest paths, and a lower one may exist. Moves between sites and conformers are taken to be faster than the step. One calculator jumped between all these structures, which is the likely cause of any warning on its trajectory's energy.", "known_errors": ["Against 15 barriers of small molecules on Ru, Rh, Ir and NiAl, derived from measurements (three are those of functionals that match molecular beams, one of them RPBE), the mean absolute error was 0.41 eV (46% of the mean size) in rev-vdW-DF2, 0.50 (55%) in r²SCAN+rVV10, 0.35 (39%) in optB88-vdW and 0.16 (18%) in RPBE. On average rev-vdW-DF2 put the 7 from the gas 0.56 eV (77%) too low, the 5 splittings on the surface 0.29 eV (31%) too low and the 3 recombinations 0.28 eV (22%) too high. In rev-vdW-DF2, 29 differences between them of over 0.2 eV (0.87 on average) were 58% off, and 86% had the right sign. So rev-vdW-DF2 missed our pass mark (0.2 eV and 25%, with differences under 50% off and 85% right in sign). RPBE met it. Trends between faces are barely tested. No measured case had a halogen, a precursor or a large ligand, or was on Mo or a silicide.", "A random 162 steps were searched again on PET-MAD alone, about three times as hard and from another seed. In rev-vdW-DF2 its top was over 0.1 eV lower (about 14% of a typical barrier) in 24, and that much higher in 11. Only 10 of the lower ones were converged saddles that lead to the products, and those were at most 0.5 eV lower.", "As a test of the program alone, VASP made r²SCAN+rVV10 single points on the same structures for 1099 steps of smaller fragments without spin. Its barriers differed from our DFT code's by a mean 0.004 eV (0.6% of their mean size), and by at most 0.03."], "outcome": "The top is a saddle that was converged on DFT's forces, with a negative curvature along its mode. DFT relaxations from its two sides gave the structures before and after it. Those could stop at 0.05 eV/Å, so either may be a shelf and no true minimum.", "top_above_the_reactants_eV": {"rev-vdW-DF2": 1.76, "r²SCAN+rVV10": 1.69, "optB88-vdW": 1.83, "RPBE": 1.91, "range": "0.22 eV, 12% of their mean size (0.14 eV without RPBE)"}, "reaction_energy_eV": {"rev-vdW-DF2": 0.78, "r²SCAN+rVV10": 0.66, "optB88-vdW": 0.81, "RPBE": 0.74, "range": "0.15 eV, 20% of their mean size (0.15 eV without RPBE)", "signs": "agree"}, "rates": {"about": "By transition-state theory, at kT/h over the highest in free energy of the top and the two sides, with no tunnelling, diffusion or count of equivalent paths. Where two fragments meet, a constant is per site, and is to be multiplied by both coverages. The adsorbate's atoms vibrate harmonically on a rigid slab, with imaginary modes and those under 50 cm⁻¹ raised to that, which understates the entropy of what is loosely bound.", "°C": [200, 300, 400], "forward": {"rev-vdW-DF2_zero_point_change_to_the_top_eV": -0.11, "rev-vdW-DF2_prefactor_over_the_top_at_300_°C_per_s": "4.7e+12", "log10_rate_constant_per_s": {"rev-vdW-DF2": [-5.1, -1.9, 0.3], "r²SCAN+rVV10": [-4.3, -1.3, 0.9], "optB88-vdW": [-5.7, -2.4, -0.1], "RPBE": [-6.6, -3.2, -0.7], "range": [2.3, 1.9, 1.6], "range_without_RPBE": [1.4, 1.1, 1.0]}}, "backward": {"rev-vdW-DF2_zero_point_change_to_the_top_eV": 0.0, "rev-vdW-DF2_prefactor_over_the_top_at_300_°C_per_s": "5.4e+12", "log10_rate_constant_per_s": {"rev-vdW-DF2": [2.2, 4.1, 5.4], "r²SCAN+rVV10": [1.7, 3.7, 5.0], "optB88-vdW": [2.0, 3.8, 5.2], "RPBE": [0.3, 2.5, 4.0], "range": [1.9, 1.6, 1.4], "range_without_RPBE": [0.5, 0.4, 0.4]}}}, "in_rev-vdW-DF2": {"apart": {"cyclo[CCHCHCHCH]*": "C to 2 Cu; C to 1 Cu (×2)", "CHCHCHCCH*": "C to 3 Cu (×3)"}, "along_the_path": {"before": {"eV_against_the_top_on_the_structures_mesh": -1.77, "parting_C2–C4_Å": 1.44, "bonded": "C to 2 Cu; C to 1 Cu (×2)"}, "top": {"eV_against_the_top_on_the_structures_mesh": 0.0, "parting_C2–C4_Å": 2.17, "bonded": "C to 2 Cu (×3); C to 1 Cu"}, "after": {"eV_against_the_top_on_the_structures_mesh": -0.69, "parting_C2–C4_Å": 3.69, "bonded": "C to 3 Cu (×2); C to 2 Cu; C to 1 Cu (×2)"}}, "at_the_top": {"bonds_to_the_slab_Å": {"C1–Cu(s)": [1.94, 2.3], "C2–Cu(s)": [1.95, 2.19], "C4–Cu(s)": [2.06, 2.29], "C8–Cu(s)": [2.17]}, "own_bonds_Å": {"C1–C2": 1.42, "C2–H3": 1.1, "C4–H5": 1.1, "C4–C6": 1.4, "C6–H7": 1.09, "C1–C8": 1.41, "C6–C8": 1.45, "C8–H9": 1.09}, "bader_charge_e": -0.78, "bader_charges_e": {"C1": -0.26, "C2": -0.32, "H3": 0.08, "C4": -0.29, "H5": 0.05, "C6": -0.07, "H7": 0.06, "C8": -0.1, "H9": 0.06}, "work_function_eV": {"clean": 5.02, "with_it": 4.26}, "d_band_centre_of_the_bonded_atoms_when_clean_eV": -2.44, "largest_move_of_a_slab_atom_Å": 0.23, "wavenumbers_cm-1": "377i 102 121 148 227 317 359 473 501 588 687 730 744 776 825 953 974 984 1042 1171 1249 1303 1391 2998 3003 3050 3081", "structure_Å": "C1 0.00 0.00 1.65; C2 -1.41 -0.13 1.55; H3 -2.02 0.01 2.45; C4 -1.34 -2.29 1.76; H5 -2.12 -2.91 2.22; C6 -0.06 -2.30 2.30; H7 0.30 -3.11 2.94; C8 0.74 -1.09 2.14; H9 1.76 -1.02 2.52; Cu(s) 1.17 -1.11 0.01; Cu(s) -0.03 1.20 0.12; Cu(s) -1.61 -1.28 -0.02; Cu(s) -2.63 1.00 0.12; Cu(s) -0.16 -3.39 0.13"}}, "run_times": ["a search for a fragment's poses with the learned potential PET-MAD (73 atoms): 1,063 s on 16 vCPUs (Intel Xeon).", "a search for a step's saddles with the learned potential PET-MAD (73 atoms): 843 s on 16 vCPUs (AMD EPYC).", "rev-vdW-DF2 search for a saddle and its ends in our DFT code, with the learned potential PET-MAD choosing the steps (73 atoms): 463 s on 16 vCPUs (AMD EPYC).", "rev-vdW-DF2 relaxation of a slab in our DFT code (64 atoms): 33 s on 16 vCPUs (AMD EPYC).", "rev-vdW-DF2 single point on a slab in our DFT code, with a search for lower electronic states, 3 runs (64 to 73 atoms): 61 to 621 s each on 16 vCPUs (AMD EPYC, Intel Xeon).", "r²SCAN+rVV10 single point on a slab in our DFT code, with a search for lower electronic states, 2 runs (64 to 73 atoms): 156 to 282 s each on 16 vCPUs (AMD EPYC).", "optB88-vdW single point on a slab in our DFT code, with a search for lower electronic states, 2 runs (64 to 73 atoms): 51 to 85 s each on 16 vCPUs (AMD EPYC).", "RPBE single point on a slab in our DFT code, with a search for lower electronic states, 2 runs (64 to 73 atoms): 42 to 67 s each on 16 vCPUs (AMD EPYC, Intel Xeon).", "searches for saddles and their ends with a learned potential, and not DFT (73 atoms): 16 s on one shared H100.", "rev-vdW-DF2 force constants of an adsorbate by finite differences in our DFT code, 2 runs (73 atoms): 287 to 422 s each on 16 vCPUs (AMD EPYC)."]}